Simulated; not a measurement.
{"formula": "La2I3Cl3", "space_group": "P-6", "property": "effective masses", "method": {"name": "r²SCAN+rVV10 without spin–orbit coupling or phonons, as the bare bands' conductivity masses, averaged over each edge's carriers at 300 K", "program": "The DFT code and BoltzTraP2 26.3.1"}, "notes": ["A carrier's mass is the harmonic mean over directions.", "The distance to the next band is the least at one k-point, among the states within 0.1 eV of the edge.", "A density-of-states mass gives the effective density of states at 300 K, and can lie under the conductivity mass where a band isn't parabolic.", "Spin–orbit coupling on its heavy atoms can change the masses markedly.", "Spin–orbit coupling splits a degenerate valence top, and can make the holes' density-of-states mass lighter.", "The remaining notes are on the crystal's structure and ground state.", "The gap of a halide in r²SCAN+rVV10 is typically 25 to 35% too narrow, by our tests.", "With spin–orbit coupling a gap in r²SCAN+rVV10 is usually too narrow, so it needn't be nearer the real one than the gap without."], "caution": "Some of these results are doubtful; see the notes after them.", "structure": {"cell": {"a": 8.081, "c": 4.488}, "sites": [["La", "1a", 0, 0, 0], ["La", "1d", "1/3", "2/3", 0.5], ["I", "3j", 0.0024, 0.4169, 0], ["Cl", "3k", 0.0114, 0.7662, 0.5]], "relaxed_in": "r²SCAN+rVV10", "starting_structure": "a calculated one from the Open Quantum Materials Database"}, "values": {"electron_mass_mₑ": 5.2, "electron_masses_by_direction_mₑ": {"in the ab plane": 4.5, "along c": 7.5}, "electron_density_of_states_mass_mₑ": 3.3, "effective_density_of_conduction_states_at_300_K_per_cm3": 1.5e+20, "conduction_bottom_at": "Γ", "distance_to_the_next_conduction_band_eV": 0.1, "hole_mass_mₑ": 2.1, "hole_masses_by_direction_mₑ": {"in the ab plane": 2.2, "along c": 1.9}, "hole_density_of_states_mass_mₑ": 2.9, "effective_density_of_valence_states_at_300_K_per_cm3": 1.3e+20, "valence_top_at": "Γ", "distance_to_the_next_valence_band_eV": 0.0}, "ground_state": {"method": "r²SCAN+rVV10", "program": "dft", "energy_above_hull_meV_per_atom": 22, "magnetic_order": "none"}, "notes_on_the_results": {"notes": ["Two bands meet at the valence top, to within 5 meV."], "on_the_method": {"known_error": "We have no test on bands as narrow as its electrons', whose masses depend strongly on the functional, and whose real carriers often hop as small polarons, while in our tests the holes' masses of nine semiconductors were 13% off HSE06's."}}, "run_times": {"this_property": ["r²SCAN+rVV10 single point with band energies, 3 runs (8 atoms, 45 k-points): from 8 s (bands at 25 k-points) to 11 s (bands at 22 k-points) on 4 vCPUs, summing to 28 s.", "r²SCAN+rVV10 single point with band energies, 3 runs (8 atoms, 45 k-points): from 5 s (bands at 94 k-points) to 10 s (bands at 320 k-points) on 16 vCPUs (AMD EPYC), summing to 25 s.", "BoltzTraP2, band interpolation and Boltzmann transport (8 atoms, 15 bands, 150 irreducible k-points): 20 s on 4 vCPUs (Intel Xeon).", "Together these used 9.9 vCPU-minutes."]}}